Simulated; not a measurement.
{"formula": "Sc3Cu4Si2", "space_group": "P-62m", "property": "Bader charges", "method": {"name": "r²SCAN, with Bader's analysis of the density", "program": "our DFT code", "known_error": "In our tests on over 100 crystals, our DFT code's and VASP's mean charges of an element differed by 0.01 e in the median, and by about 0.3 e at most, in perchlorates, where our DFT code's match a calculation with all the electrons."}, "notes": ["Sites are numbered by element in the order of the structure's list, and are given only where an element's atoms differ by 0.05 e or more.", "A Bader charge is not an oxidation state: in a salt it's usually smaller, and in an alloy it also counts how the atoms share the space.", "Our own script averages the atoms' charges, and gives any maximum of the density on a bond between two like atoms of a non-metal or metalloid to those atoms.", "Electrons between the atoms, as in an electride, count as an atom's unless the density has a maximum there."], "structure": {"cell": {"a": 6.391, "c": 3.918}, "sites": [["Sc", "3f", 0.4124, 0, 0], ["Cu", "1a", 0, 0, 0], ["Cu", "3g", 0.755, 0, 0.5], ["Si", "2d", "1/3", "2/3", 0.5]], "relaxed_in": "r²SCAN", "starting_structure": "a calculated one from the Alexandria database"}, "values": {"mean_charges_e": {"Sc": 1.56, "Cu": -0.52, "Si": -1.29}, "charges_of_unlike_sites_e": {"Cu1": -0.66, "Cu2": -0.48}, "mean_basin_volumes_Å3": {"Sc": 10.9, "Cu": 15.7, "Si": 21.5}}, "ground_state": {"method": "r²SCAN", "program": "our DFT code", "energy_above_hull_meV_per_atom": 3, "magnetic_order": "none"}, "run_times": {"this_property": ["Our DFT code, r²SCAN single point with Bader charges (9 atoms, 832 k-points): 35 s on 4 vCPUs (AMD EPYC)."]}}